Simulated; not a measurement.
{"material": "amorphous Lu₀.₉Al₀.₁O₁.₅ on GaP", "family": "amorphous insulators on silicon, germanium and other cubic channels", "design": {"channel": "GaP", "host": "Lu", "guest": "Al", "share": 0.1, "nitrogen": 0}, "what": "one cell of amorphous Lu₀.₉Al₀.₁O₁.₅", "formula": "Al4Lu36O60", "method": "Quenched from the melt with the learned potential PET-MAD, which also gave the vibrations, and relaxed with its cell in r²SCAN (our DFT code). The gap with vibrations is from one snapshot, so its difference from the gap at rest is noisy. A gap is at Γ. It passes over one filled level for every 20 anions, and up to as many empty ones that are spread over fewer than ten atoms. The optical permittivity is from r²SCAN in VASP.", "check_against_measurements": {"summary": "This method failed its check, against internal photoemission from one group on 12 channels and photoemission from seven groups on silicon. Between channels, a change in the insulator's conduction edge over the channel's valence edge was 0.68 eV off (root mean square), where 0.5 was allowed and predicting no change gives 0.70. A change of insulator was 0.69 eV off for electrons, against 0.64, and 0.87 for holes, against 0.92. Without silica, both were about twice as far off as predicting no change. Against internal photoemission, the conduction edges of insulators other than silica lay 0.5 eV too low on silicon, on average, and 0.5 eV too high on germanium. Barriers for holes were 0.7 eV too high on average, and Al₂O₃'s and HfO₂'s on silicon 0.9 to 2.3 eV too high. Nine of the alloy channels weren't compared, SiGe among them. The channel's gap, which the barrier for electrons subtracts, is unchecked, as are the density, the permittivity and the bonds.", "properties": {}}, "caveats": ["By our own rule, a cell is partly crystallised if its cations' strongest Bragg peak is over half a perfect crystal's. Glassy ones have 0.15 to 0.4 of it, and some lie between.", "The hybrid's gaps of these glasses can miss those of real films by about 2 eV either way. Silica's is 9.9 eV against a measured 8.9 (Afanas'ev and Stesmans, 2000)."], "quench_ps": 14.4, "partly_crystallised": false, "density_g_cm3": 8.744, "optical_permittivity_zz": 3.563, "gap_ev": {"r2scan": 3.812, "hse06": 4.956, "dielectric_dependent_pbe0": 5.977, "dielectric_dependent_pbe0_with_vibrations": 5.791}, "cations": {"Al": {"anions_around": 4.0, "median_bond_angstrom": 1.775}, "Lu": {"anions_around": 6.194, "median_bond_angstrom": 2.229}}, "largest_force_left_ev_angstrom": 0.042, "structure_from_learned_potential": {"lattice_angstrom": [[11.174, 0.0, 0.0], [0.0, 11.174, 0.0], [0.0, 0.0, 11.174]], "sites_fractional": [["O", 0.8473, 0.1717, 0.5637], ["Lu", 0.7859, 0.2506, 0.1572], ["Lu", 0.3235, 0.1038, 0.7496], ["Lu", 0.0454, 0.4125, 0.1591], ["O", 0.3159, 0.7161, 0.6341], ["O", 0.1898, 0.1495, 0.6111], ["O", 0.1372, 0.2319, 0.1318], ["Lu", 0.3015, 0.2744, 0.029], ["Lu", 0.9403, 0.2757, 0.4258], ["Lu", 0.1901, 0.5834, 0.671], ["O", 0.828, 0.1499, 0.3157], ["O", 0.7926, 0.9166, 0.3629], ["Lu", 0.3002, 0.8494, 0.1823], ["Lu", 0.2188, 0.119, 0.2606], ["O", 0.0047, 0.9199, 0.6287], ["O", 0.7441, 0.5083, 0.948], ["O", 0.5919, 0.2197, 0.1803], ["O", 0.2955, 0.9544, 0.3768], ["Lu", 0.1341, 0.5783, 0.3846], ["O", 0.7533, 0.4362, 0.7188], ["Lu", 0.815, 0.9336, 0.9854], ["Al", 0.0781, 0.5472, 0.9179], ["O", 0.519, 0.5898, 0.9837], ["O", 0.6272, 0.9937, 0.0298], ["O", 0.7502, 0.683, 0.4294], ["Lu", 0.6437, 0.803, 0.3272], ["O", 0.4451, 0.3272, 0.9157], ["Lu", 0.6416, 0.3919, 0.5677], ["O", 0.4991, 0.0756, 0.8252], ["Lu", 0.8149, 0.6453, 0.0617], ["O", 0.9435, 0.2018, 0.8132], ["O", 0.5994, 0.2356, 0.4572], ["Lu", 0.3573, 0.761, 0.8142], ["O", 0.7438, 0.9418, 0.5975], ["O", 0.2553, 0.9277, 0.7805], ["O", 0.3521, 0.7698, 0.0138], ["O", 0.4971, 0.7942, 0.4601], ["Lu", 0.5912, 0.9455, 0.7106], ["O", 0.7283, 0.0299, 0.8233], ["O", 0.241, 0.3988, 0.6932], ["O", 0.4059, 0.4147, 0.1423], ["Lu", 0.0399, 0.7528, 0.1999], ["Lu", 0.873, 0.7961, 0.5173], ["O", 0.286, 0.5221, 0.4915], ["Lu", 0.7791, 0.5258, 0.3254], ["O", 0.4904, 0.8542, 0.1958], ["Al", 0.4376, 0.937, 0.444], ["O", 0.8936, 0.3688, 0.263], ["O", 0.321, 0.574, 0.8414], ["Al", 0.4609, 0.1822, 0.5084], ["O", 0.8244, 0.6808, 0.6791], ["O", 0.5546, 0.008, 0.365], ["Lu", 0.3344, 0.5725, 0.0406], ["O", 0.1129, 0.6781, 0.8309], ["O", 0.9658, 0.5976, 0.2812], ["O", 0.6886, 0.2492, 0.9538], ["O", 0.4372, 0.2786, 0.6298], ["O", 0.3596, 0.224, 0.3901], ["O", 0.1339, 0.393, 0.3398], ["Lu", 0.9356, 0.9953, 0.2618], ["O", 0.5432, 0.7872, 0.7987], ["O", 0.2225, 0.6783, 0.2264], ["O", 0.8891, 0.8306, 0.1277], ["O", 0.5393, 0.5374, 0.6712], ["O", 0.1321, 0.9483, 0.1754], ["Lu", 0.8767, 0.053, 0.705], ["Lu", 0.4123, 0.4234, 0.7635], ["Lu", 0.6821, 0.6244, 0.7915], ["Lu", 0.4494, 0.6222, 0.5226], ["O", 0.0275, 0.8471, 0.3808], ["Lu", 0.9087, 0.5132, 0.6272], ["Lu", 0.5593, 0.7724, 0.0321], ["O", 0.5589, 0.489, 0.4228], ["Lu", 0.0949, 0.2854, 0.734], ["O", 0.1815, 0.4532, 0.004], ["Lu", 0.5231, 0.0495, 0.1796], ["O", 0.0066, 0.4593, 0.8036], ["O", 0.064, 0.1092, 0.38], ["Lu", 0.1314, 0.9762, 0.4931], ["Lu", 0.5141, 0.3525, 0.293], ["O", 0.882, 0.0813, 0.0931], ["Lu", 0.5823, 0.4131, 0.0276], ["O", 0.6726, 0.4286, 0.1963], ["O", 0.3529, 0.1025, 0.1255], ["O", 0.0434, 0.3643, 0.5667], ["O", 0.2025, 0.1917, 0.8776], ["O", 0.9331, 0.3162, 0.0319], ["O", 0.6735, 0.6893, 0.1777], ["Lu", 0.0825, 0.8582, 0.7889], ["O", 0.046, 0.6302, 0.5489], ["O", 0.8114, 0.4255, 0.4834], ["O", 0.7375, 0.7592, 0.9369], ["Lu", 0.0272, 0.1471, 0.9859], ["Lu", 0.8334, 0.3539, 0.872], ["Al", 0.6233, 0.1099, 0.915], ["O", 0.9741, 0.9713, 0.8839], ["Lu", 0.7212, 0.0762, 0.4493], ["O", 0.002, 0.598, 0.0463], ["O", 0.4497, 0.0325, 0.5757], ["Lu", 0.2332, 0.3329, 0.5029]]}, "structure_after_r2scan": {"lattice_angstrom": [[11.372, 0.181, -0.314], [0.181, 10.906, 0.073], [-0.314, 0.073, 11.293]], "sites_fractional": [["O", 0.8566, 0.1703, 0.5616], ["Lu", 0.7876, 0.2446, 0.1576], ["Lu", 0.323, 0.1262, 0.7703], ["Lu", 0.0425, 0.4088, 0.169], ["O", 0.2372, 0.7841, 0.6368], ["O", 0.2005, 0.177, 0.6244], ["O", 0.1443, 0.2345, 0.1371], ["Lu", 0.296, 0.2838, 0.0349], ["Lu", 0.9513, 0.2648, 0.4299], ["Lu", 0.1777, 0.6009, 0.6814], ["O", 0.8337, 0.1406, 0.3145], ["O", 0.8086, 0.9021, 0.372], ["Lu", 0.3066, 0.8715, 0.1455], ["Lu", 0.2184, 0.1178, 0.2793], ["O", 0.0052, 0.9187, 0.6229], ["O", 0.742, 0.5025, 0.9565], ["O", 0.5913, 0.2158, 0.1756], ["O", 0.3038, 0.9485, 0.3743], ["Lu", 0.0837, 0.5756, 0.4163], ["O", 0.7405, 0.4302, 0.7218], ["Lu", 0.8241, 0.9281, 0.98], ["Al", 0.07, 0.545, 0.9192], ["O", 0.5197, 0.5891, 0.9712], ["O", 0.6308, 0.988, 0.0272], ["O", 0.7526, 0.6689, 0.4412], ["Lu", 0.6503, 0.7964, 0.3338], ["O", 0.4347, 0.3198, 0.9128], ["Lu", 0.6346, 0.3949, 0.5634], ["O", 0.506, 0.081, 0.8164], ["Lu", 0.8219, 0.6388, 0.0702], ["O", 0.9482, 0.2023, 0.8162], ["O", 0.5966, 0.2311, 0.4601], ["Lu", 0.3678, 0.7898, 0.798], ["O", 0.7463, 0.9464, 0.5996], ["O", 0.2597, 0.9554, 0.8081], ["O", 0.3743, 0.7931, 0.9873], ["O", 0.5026, 0.7891, 0.4652], ["Lu", 0.5971, 0.9544, 0.7025], ["O", 0.7337, 0.0355, 0.8231], ["O", 0.237, 0.4103, 0.7071], ["O", 0.4084, 0.4214, 0.134], ["Lu", 0.0637, 0.7394, 0.182], ["Lu", 0.8609, 0.789, 0.5448], ["O", 0.2618, 0.549, 0.5064], ["Lu", 0.7812, 0.5212, 0.3212], ["O", 0.4945, 0.8441, 0.1937], ["Al", 0.4476, 0.9377, 0.4372], ["O", 0.8959, 0.3613, 0.2667], ["O", 0.328, 0.6035, 0.8148], ["Al", 0.4601, 0.1881, 0.5105], ["O", 0.8053, 0.679, 0.6914], ["O", 0.5664, 0.9974, 0.3599], ["Lu", 0.3333, 0.5881, 0.0227], ["O", 0.1044, 0.6805, 0.8429], ["O", 0.9588, 0.5893, 0.2661], ["O", 0.688, 0.2477, 0.9578], ["O", 0.4355, 0.2984, 0.6191], ["O", 0.3557, 0.2283, 0.3916], ["O", 0.1277, 0.3827, 0.3519], ["Lu", 0.9399, 0.982, 0.2602], ["O", 0.5477, 0.7908, 0.7758], ["O", 0.2426, 0.6893, 0.1563], ["O", 0.8998, 0.8226, 0.127], ["O", 0.5301, 0.5441, 0.6613], ["O", 0.1256, 0.9475, 0.1675], ["Lu", 0.8818, 0.0524, 0.7079], ["Lu", 0.4119, 0.4334, 0.7635], ["Lu", 0.6713, 0.6232, 0.7975], ["Lu", 0.4387, 0.6176, 0.5074], ["O", 0.0809, 0.781, 0.3716], ["Lu", 0.8891, 0.508, 0.6341], ["Lu", 0.5677, 0.7708, 0.0354], ["O", 0.5363, 0.4907, 0.4162], ["Lu", 0.0912, 0.2934, 0.7376], ["O", 0.1913, 0.4577, 0.9891], ["Lu", 0.5276, 0.0428, 0.1746], ["O", 0.9917, 0.4599, 0.8081], ["O", 0.0699, 0.0765, 0.3855], ["Lu", 0.1502, 0.9099, 0.4905], ["Lu", 0.5118, 0.3499, 0.2867], ["O", 0.8847, 0.0757, 0.0932], ["Lu", 0.5795, 0.4086, 0.0275], ["O", 0.6672, 0.4237, 0.2015], ["O", 0.3486, 0.0848, 0.1367], ["O", 0.0408, 0.3875, 0.565], ["O", 0.1957, 0.2002, 0.8886], ["O", 0.9335, 0.3108, 0.0391], ["O", 0.6869, 0.6831, 0.1864], ["Lu", 0.0995, 0.8659, 0.7847], ["O", 0.0103, 0.6427, 0.571], ["O", 0.8014, 0.4163, 0.4826], ["O", 0.7354, 0.7563, 0.9423], ["Lu", 0.0333, 0.1402, 0.994], ["Lu", 0.8297, 0.3483, 0.878], ["Al", 0.6272, 0.1074, 0.9135], ["O", 0.9787, 0.9647, 0.8825], ["Lu", 0.7299, 0.0751, 0.4462], ["O", 0.0036, 0.5851, 0.0486], ["O", 0.4607, 0.0339, 0.5663], ["Lu", 0.2384, 0.3406, 0.5162]]}, "run_times": ["r²SCAN and HSE06 on the channel's crystal in our DFT code (8 atoms): 15 s on 16 vCPUs (AMD EPYC).", "melt, quench and vibrations of the glass with PET-MAD, 6 runs (100 atoms): 1,459 to 2,030 s each on 4 vCPUs (AMD EPYC, Intel Xeon).", "r²SCAN relaxation of the glass in our DFT code, 6 runs (100 atoms): 178 to 624 s each on 16 vCPUs (AMD EPYC, Intel Xeon).", "levels of the glass in our DFT code, once with HSE06 and twice with dielectric-dependent PBE0, 6 runs (100 atoms): 453 to 827 s each on 16 vCPUs (AMD EPYC, Intel Xeon).", "melt and quench of the insulator on the channel with PET-MAD, 10 runs (220 atoms): 677 to 1,339 s each on 16 vCPUs (AMD EPYC, Intel Xeon).", "r²SCAN relaxation of the stack in our DFT code, 10 runs (220 atoms): 313 to 655 s each on 16 vCPUs (AMD EPYC, Intel Xeon)."]}